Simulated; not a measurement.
{"formula": "Sr2FeGeO6", "space_group": "Fm-3m", "property": "optical response and colour of a metal", "method": {"name": "r²SCAN+U (U = 2.5 eV on Fe)", "program": "dft", "known_error": "In our tests on 21 metals, its reflectance near 633 nm missed the measured one by 4 percentage points in the median, but by 19 to 28 in copper, TiN and AuAl₂, and in an earlier test by 38 in VN."}, "notes": ["The spectrum is that of independent particles, without local fields or spin–orbit coupling. The free electrons' damping isn't calculated, but taken as 0.1 eV. The transitions between bands are smeared by 0.1 eV, and their lifetimes, which would smooth peaks and dips, are left out.", "A reflectance is a flat surface's at normal incidence, and the colour is that of its mirror reflection in daylight. They and ε are means over polarisations. The film is free-standing and has that mean ε, and the sunlight is AM1.5G. The sphere is far smaller than the wavelength, and a value for a range is a mean over photon energy. The dip is the lowest clear local minimum from 390 to 750 nm, and its place is only rough.", "These are the figures of the magnetic order that is given, and can change much with that order. The plasma energy and colour can be far off if the moments are false.", "The lowest plasmon is taken as the first energy at which ε₁ rises through zero with an ε₂ under 2, or under 5 if that zero is sharp.", "The remaining notes are on the crystal's structure and ground state.", "r²SCAN+U can choose the wrong magnetic order, or give one to a crystal that really has none."], "caution": "The crystal's structure or ground state is in some doubt; see the notes after the results.", "structure": {"cell": {"a": 7.683}, "sites": [["Sr", "8c", 0.25, 0.25, 0.25], ["Fe", "4a", 0, 0, 0], ["Ge", "4b", 0.5, 0.5, 0.5], ["O", "24e", 0.2535, 0, 0]], "relaxed_in": "r²SCAN+U (U = 2.5 eV on Fe)", "starting_structure": "a calculated one from the Alexandria database"}, "values": {"unscreened_plasma_energy_of_free_electrons_eV": 1.96, "lowest_plasmon_eV": null, "interband_onset_eV": null, "reflectance_percent": {"450 nm": 19, "550 nm": 11, "633 nm": 8, "650 nm": 7}, "permittivity_at_633_nm": {"ε1": 2.4, "ε2": 1.4}, "dip_in_reflectance": {"wavelength_nm": 660, "reflectance_percent": 6}, "interband_ε2": {"0.5 eV": 22, "0.75 eV": 16, "1 eV": 6.1, "1.25 eV": 5.4, "1.5 eV": 3.6, "2 eV": 1.6, "3 eV": 3.4, "5 eV": 0.67}, "colour_CIELAB": {"L*": 40, "a*": 10, "b*": -15, "C*": 18}, "sunlight_absorbed_by_an_opaque_piece_percent": 72, "daylight_through_a_10_nm_film_percent": 81, "absorption_of_a_small_sphere_in_water_um2_per_um3": {"400 to 700 nm": 12, "700 to 1350 nm": 22}, "mean_interband_ε2_from_800_to_2500_nm": 9.7}, "ground_state": {"method": "r²SCAN+U", "program": "dft", "energy_above_hull_meV_per_atom": 67, "magnetic_order": "ferromagnetic"}, "notes_on_the_results": {"notes": ["The mean ε₁ first rises through zero at 1.69 eV, but with an ε₂ of 2.3 that is too damped to count as a plasmon. With such a loss a zero counts only if its width is under a fifth of its energy, and this one's width is 0.76 eV. The mean ε has no plasmon up to 24 eV.", "Up to 8 eV, the mean ε₂ of the transitions between bands has local peaks of 2.6 at 2.2 eV, 4.4 at 3.3 eV and 2.1 at 6.3 eV. It is already over 1 at 0.3 eV, the lowest energy that is looked at, so no onset is given. But it falls under 1 higher up. Counting only energies below 5 eV, it stays there longest from 4.79 eV, and that stretch ends at 5.50 eV.", "Between 0.5 and 5 eV, a small sphere of it in water absorbs with its most prominent peak at 4.00 eV, where its cross-section for each volume is 33 μm² per μm³ and ε is 1.6 + 2.5i. The sphere's plasmon needs ε₁ near −3.5 and a small ε₂.", "The remaining notes are on the crystal's structure and ground state.", "The crystal comes out as a metal with its U, which suits insulators: a U favours moments, and an order of charges or orbitals that would open a gap can be missed."]}, "run_times": {"this_property": ["r²SCAN+U single point with independent-particle optics (10 atoms, 1,024 k-points, 99 bands, k·p interpolation between the k-points, spin-polarised): 70 s on 4 vCPUs (AMD EPYC)."]}}